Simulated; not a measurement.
{"formula": "Rb2Sn3Cl8", "space_group": "C2/m", "property": "band gap", "method": {"name": "HSE06, without phonons or spin–orbit coupling, but for the values that name the coupling", "program": "dft", "known_error": "In our tests on 31 oxides and halides of Zn, Cd, Ga, In, Ge, Sn or Sb, HSE06's gap was nearly always narrower than the measured one, by 0.55 eV on average."}, "notes": ["The change that spin–orbit coupling makes to the gap is from HSE06 made self-consistent with it.", "Coordinates of k are in the reciprocal axes of the conventional cell."], "caution": "The crystal's structure or ground state is in some doubt; see the notes after the results.", "structure": {"cell": {"a": 15.581, "b": 7.58, "c": 7.582, "beta": 108.7}, "sites": [["Rb", "4i", 0.2663, 0, 0.8029], ["Sn", "2a", 0, 0, 0], ["Sn", "4h", 0, 0.2346, 0.5], ["Cl", "4i", 0.1331, 0, 0.3603], ["Cl", "4i", 0.399, 0, 0.551], ["Cl", "8j", 0.105, 0.2489, 0.8744]], "relaxed_in": "r²SCAN+rVV10", "starting_structure": "a calculated one from the Alexandria database"}, "values": {"band_gap_eV": 3.62, "gap_type": "indirect", "valence_top_at": "zone-boundary point k = (0.5, 0.5, −0.5)", "conduction_bottom_at": "zone-boundary point k = (1, 0, 0)", "least_direct_gap_eV": 3.72, "least_direct_gap_at": "zone-boundary point k = (0.5, 0.5, −0.5)", "band_gap_with_spin_orbit_eV": 3.58, "least_direct_gap_with_spin_orbit_eV": 3.67}, "ground_state": {"method": "r²SCAN+rVV10", "program": "dft", "energy_above_hull_meV_per_atom": 82, "band_gap_eV": 3.04, "band_gap_with_spin_orbit_eV": 3.0, "magnetic_order": "none"}, "notes_on_the_results": {"notes": ["The remaining notes are on the crystal's structure and ground state.", "The crystal's relaxation moved far from the starting structure."]}, "run_times": {"this_property": ["HSE06 single point with band energies, 2 runs (13 atoms): 12 s (12 k-points, bands at 3 k-points) and 45 s (16 k-points, bands at 7 k-points) on 16 vCPUs (Intel Xeon).", "HSE06+SOC single point with band energies (13 atoms, 12 k-points, bands at 3 k-points): 2.0 min on 16 vCPUs (Intel Xeon).", "Together these used 48 vCPU-minutes."]}}